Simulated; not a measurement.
{"formula": "NaPtIrO4", "space_group": "Imma", "property": "refractive index and optical absorption", "method": {"name": "r²SCAN by independent particles, moved to HSE06's gap, without excitons, local fields, phonons or spin–orbit coupling", "program": "dft", "known_error": "In our tests on 54 crystals with direct gaps over 1.2 eV, it missed the refractive index measured below the gap by 3% on average, while Abbe numbers were about a quarter too high, and absorption near the edge was often only half the measured."}, "notes": ["The onsets share the error of HSE06's gap. We have no test on such crystals, and in our tests on nine compounds of Pd, Pt or Ir without moments, none an oxide, fluoride or chloride, HSE06 missed the measured gap by 0.3 eV on average, either way.", "Coordinates of k are in the reciprocal axes of the conventional cell.", "The remaining notes are on the crystal's structure and ground state.", "With spin–orbit coupling a gap in r²SCAN is usually too narrow, so it needn't be nearer the real one than the gap without."], "caution": "Some of these results are doubtful; see the notes after them.", "values": {"refractive_index_at_long_wavelengths": 2.47, "electronic_permittivity": 6.09, "refractive_index_at_589_nm": 2.84, "refractive_index_at_589_nm_by_polarisation": {"along a": 2.77, "along b": 2.77, "along c": 2.99}, "birefringence_at_long_wavelengths": 0.106, "birefringence_at_589_nm": 0.216, "abbe_number": null, "onset_of_direct_absorption_at_1_per_μm_eV": 2.05, "onset_above_band_gap_eV": 0.13, "onset_of_direct_absorption_at_10_per_μm_eV": 2.42, "direct_absorption_at_589_nm_per_μm": 1.4, "efficiency_of_an_ideal_solar_cell_0.5_μm_thick_by_direct_absorption_percent": 19.5}, "structure": {"cell": {"a": 6.252, "b": 6.371, "c": 8.894}, "sites": [["Na", "4e", 0, 0.25, 0.6252], ["Pt", "4c", 0.25, 0.25, 0.25], ["Ir", "4a", 0, 0, 0], ["O", "8h", 0, 0.0446, 0.2303], ["O", "8i", 0.2083, 0.25, 0.0228]], "relaxed_in": "r²SCAN", "starting_structure": "a calculated one from the Alexandria database"}, "ground_state": {"method": "r²SCAN", "program": "dft", "energy_above_hull_meV_per_atom": 99, "magnetic_order": "none"}, "notes_on_the_results": {"notes": ["Every transition is moved up by 1.06 eV, which makes the least direct gap 1.94 eV, as in HSE06. That is also its band gap, to within 0.02 eV.", "The transition across r²SCAN's least direct gap, at the zone-boundary point k = (0, 0, 1), is forbidden or nearly so: its Kane energy 2|p|²/m is under 0.01 eV. No transition at that point up to 3.0 eV higher has a mean Kane energy of 1 eV.", "Some polarisation reaches 1 per μm at 2.01 eV, and at 2.36 eV all of them do, a spread of 0.35 eV. By axis, it is first reached at 2.36 eV along a, 2.33 eV along b and 2.01 eV along c.", "Up to 9 eV, the mean ε₂, smoothed by 0.1 eV, has 6 peaks, of which the lowest in energy and the most prominent are 5.9 at 3.1 eV, 3.4 at 5.1 eV, 6.8 at 6.7 eV and 6.7 at 8.4 eV.", "Light of 589 nm lies above the direct gap, so the index there is the real part of a complex one, which we haven't tested and which can change fast with the wavelength. The mean index rises by 0.2766 from 656 to 486 nm, for an Abbe number of 6.7, which doesn't count, since the crystal absorbs at or near those wavelengths.", "Sunlight (AM1.5G) offers 16.4 mA/cm² above the band gap of 1.92 eV, of which a film 500 nm thick on a mirror, with no reflection at its front, absorbs 13.1. With only the radiative loss of a perfect absorber with that gap, a film's efficiency would be 19.5%. That is as uncertain as the absorption near the edge.", "The shift exceeds the gap that it corrects, so the strength of the absorption near the edge is uncertain. If p, d or f levels of Pt and Ir form a band edge, spin–orbit coupling mixes them, which can brighten a weak or forbidden transition, though not one that parity forbids, and can shrink the spread between polarisations.", "Spin–orbit coupling, which is left out, narrows the least direct gap by 0.16 eV, and may move the onsets by as much. The absorption at 589 nm could then be much stronger.", "The remaining notes are on the crystal's structure and ground state.", "In our tests on compounds of Rh, Ir, Pd, Pt or Au with oxygen or a halogen, so narrow a gap in r²SCAN was typically 45 to 65% narrower than HSE06's, which may itself be too wide."]}, "run_times": {"this_property": ["HSE06 single point with band energies (14 atoms, 75 k-points, bands at 7 k-points): 26 s on 16 vCPUs (Intel Xeon).", "r²SCAN single point with independent-particle optics (14 atoms, 192 k-points, 128 bands, k·p interpolation between the k-points): 1.7 min on 4 vCPUs (Intel Xeon).", "r²SCAN single point with independent-particle optics (14 atoms, 192 k-points, 1 k-point for the optics, 39 empty bands): 33 s on 4 vCPUs (Intel Xeon).", "Together these used 16 vCPU-minutes."]}}